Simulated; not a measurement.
{"formula": "Pd14InAl", "space_group": "P4/mmm", "property": "magnetic ground state among collinear orders", "method": {"name": "r²SCAN", "program": "dft", "known_error": "On metals with no moment on V to Ni or in an f shell in our tests, it told rightly whether a magnet has a net moment or is an antiferromagnet in 4 of 7, gave moments to 7 of 18 that have no magnetic order, and made weak magnets' moments several times too large. Its competing phases and elements may have used any of our builds. Put on one zero, their energies agreed within 0.13 meV per atom in nine of ten, but about one magnetic run in fifty ended in another state."}, "structure": {"cell": {"a": 5.583, "c": 7.737}, "sites": [["Pd", "1a", 0, 0, 0], ["Pd", "1c", 0.5, 0.5, 0], ["Pd", "2e", 0, 0.5, 0.5], ["Pd", "2f", 0, 0.5, 0], ["Pd", "8r", 0.2538, 0.2538, 0.2533], ["In", "1b", 0, 0, 0.5], ["Al", "1d", 0.5, 0.5, 0.5]], "relaxed_in": "r²SCAN", "starting_structure": "a calculated one from the Alexandria database"}, "values": {"magnetic_order": "none", "kind_of_order_is_decided_in_this_method": true, "net_moment_μB_per_formula_unit": 0.0}, "ground_state": {"method": "r²SCAN", "program": "dft", "energy_above_hull_meV_per_atom": 18}, "notes_on_the_results": {"notes": ["No lower state came from starting with parallel or opposed spins."]}}